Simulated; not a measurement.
{"formula": "Hf3C2", "space_group": "Fddd", "property": "electric field gradients and quadrupole couplings", "method": {"name": "r²SCAN", "program": "dft", "known_error": "In our tests on 74 crystals, 83 quadrupole couplings of various elements lay typically 10% from the measured ones, and within 25% four times in five, though small ones can be far off."}, "notes": ["The gradients are for atoms at rest. Vzz is the tensor's principal value of largest size. A coupling is the size of eQVzz/h, for the isotope's tabulated quadrupole moment Q (Stone, IAEA, INDC(NDS)-0833, 2021). A site's number counts its element's sites in the structure's order.", "Spin–orbit coupling is left out, which can move the gradients at and beside Hf. In our tests it moved some heavy elements' by next to nothing, and Bi's in Bi₂Se₃ by over half."], "caution": "Some of these results are doubtful; see the notes after them.", "values": {"sites": {"Hf1": {"Vzz_1e21_V_per_m2": -18.1, "asymmetry": 0.12, "Vzz_axis": "along b (towards a neighbouring C)", "isotope": "177Hf", "quadrupole_coupling_size_MHz": 1475, "highest_NQR_line_MHz": 316}, "Hf2": {"Vzz_1e21_V_per_m2": -18.4, "asymmetry": 0.1, "Vzz_axis": "towards a neighbouring C", "isotope": "177Hf", "quadrupole_coupling_size_MHz": 1500, "highest_NQR_line_MHz": 321}, "C1": {"Vzz_1e21_V_per_m2": 0.57, "asymmetry": 0.99}, "C2": {"Vzz_1e21_V_per_m2": 0.7, "asymmetry": 0.65}}}, "structure": {"origin_choice": 2, "cell": {"a": 6.529, "b": 9.309, "c": 19.644}, "sites": [["Hf", "16e", 0.3658, 0.125, 0.125], ["Hf", "32h", 0.119, 0.3659, 0.2054], ["C", "16g", 0.125, 0.125, 0.0421], ["C", "16g", 0.125, 0.125, 0.375]], "relaxed_in": "r²SCAN", "starting_structure": "a calculated one from the Alexandria database"}, "ground_state": {"method": "r²SCAN", "program": "dft", "energy_above_hull_meV_per_atom": 0, "magnetic_order": "none"}, "notes_on_the_results": {"notes": ["At C1 and C2, a coarser mesh of k-points may change the gradient by up to a quarter, or by 0.04 × 10²¹ V/m² where it is small.", "Where the asymmetry is near 1, Vzz's sign and axis say little."]}, "run_times": {"this_property": ["r²SCAN single point with electric field gradients, 2 runs (20 atoms): 21 s (288 k-points) and 23 s (720 k-points) on 16 vCPUs (AMD EPYC)."]}}